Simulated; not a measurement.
{"formula": "Pd5GaSe", "space_group": "P4/mmm", "property": "relaxed structure and formation energy", "method": {"name": "r²SCAN", "program": "dft", "known_error": "On alloys and other crystals with few anions or none in our tests, it missed measured formation enthalpies by 0.05 eV per atom and volumes by 1.5% on average. Its competing phases and elements may have used any of our builds. Put on one zero, their energies agreed within 0.13 meV per atom in nine of ten, but about one magnetic run in fifty ended in another state."}, "notes": ["A learned potential took the relaxation's first steps, and DFT finished it. No distortion of lower symmetry was looked for, except any that an order of spins or orbitals brings, so the crystal may be unstable against one.", "The hull is built from a list of measured and predicted phases of these elements, in the same method. Most of those were relaxed by a learned potential and then loosely by DFT, which in a few left the potential's cell as it was.", "In our tests the cohesive energies of 22 transition metals missed by 0.4 eV per atom on average, and a compound carries its elements' errors in proportion.", "The states at the Fermi level are averaged over about 0.1 eV.", "A label such as Pd1 counts that element's sites, in the structure's order.", "Our list of phases has no other structure of this formula, so none was compared."], "values": {"formation_energy_eV_per_atom": -0.386, "energy_above_hull_meV_per_atom": 23, "cohesive_energy_eV_per_atom": 4.08, "band_gap_eV": 0.0, "states_at_fermi_level_per_eV_per_atom": 0.54, "unenhanced_sommerfeld_coefficient_mJ_per_K2_per_mol_of_atoms": 1.27, "density_g_per_cm3": 10.2, "volume_Å3_per_atom": 15.83, "magnetic_order": "none", "dimensions_of_bonding": 3, "is_polar": false, "nearest_neighbours_Å": {"Pd–Se": 2.57, "Pd–Ga": 2.72, "Pd–Pd": 2.72}, "neighbours": {"Pd1": "8 Pd at 2.72 Å and 4 Ga at 2.82 Å [cuboctahedron]", "Pd2": "2 Se at 2.57 Å, 7 Pd (2 at 2.72, 4 at 2.82 and 1 at 3.24 Å) and 2 Ga at 2.72 Å", "Ga": "12 Pd (8 at 2.72 and 4 at 2.82 Å) [cuboctahedron]", "Se": "8 Pd at 2.57 Å [SePd₈ cube]"}, "shortest_distances_of_other_pairs_Å": {"Ga–Ga": 3.99}, "lowest_mixture_of_other_formulas": [{"formula": "Pd7Se4", "space_group": "P2_12_12", "share_of_atoms": 0.393, "formation_energy_eV_per_atom": -0.302, "structure_is_from": "the Materials Project"}, {"formula": "Pd13Ga5", "space_group": "C2/m", "share_of_atoms": 0.375, "formation_energy_eV_per_atom": -0.558, "structure_is_from": "the Materials Project"}, {"formula": "Pd5Ga", "space_group": "Pnma", "share_of_atoms": 0.232, "formation_energy_eV_per_atom": -0.351, "structure_is_by_analogy": true}], "energy_above_that_mixture_meV_per_atom": 23}, "structure": {"cell": {"a": 3.994, "c": 6.945}, "sites": [["Pd", "1a", 0, 0, 0], ["Pd", "4i", 0, 0.5, 0.2666], ["Ga", "1c", 0.5, 0.5, 0], ["Se", "1b", 0, 0, 0.5]], "relaxed_in": "r²SCAN", "before_relaxation": {"source": "a calculated one from the Alexandria database", "space_group": "P4/mmm", "cell": {"a": 4.027, "c": 7.002}, "sites": [["Pd", "1a", 0, 0, 0], ["Pd", "4i", 0, 0.5, 0.2692], ["Ga", "1c", 0.5, 0.5, 0], ["Se", "1b", 0, 0, 0.5]]}}, "notes_on_the_results": {"notes": ["The formation energy is relative to fcc Pd (ferromagnetic in r²SCAN, unlike the real metal; the moments lower that metal by about 10 meV per Pd atom), α-Ga and trigonal Se.", "The relaxed crystal is itself among the listed phases, one built by analogy with a form of Pd₅InSe.", "No lower state came from starting with parallel spins."]}, "run_times": {"relaxation_and_ground_state": ["The learned potential PET-MAD, first guess at the structure, which DFT may not use (7 atoms): 11 s on 4 vCPUs (Intel Xeon).", "r²SCAN single point, 5 runs (7 atoms): from 8 s (294 k-points, spin-polarised, light settings) to 19 s (810 k-points) on 4 vCPUs (AMD EPYC), summing to 60 s.", "r²SCAN relaxation (7 atoms, 384 k-points, 6 steps): 13 s on 4 vCPUs (AMD EPYC).", "r²SCAN relaxation (7 atoms, 810 k-points, 5 steps): 11 s on 16 vCPUs (AMD EPYC).", "r²SCAN single point with band energies (7 atoms, 384 k-points, bands at 205 k-points): 18 s on 4 vCPUs (AMD EPYC).", "Together these used 9.7 vCPU-minutes."]}}